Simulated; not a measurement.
{"formula": "Cu2FeZr3S8", "space_group": "R-3m", "property": "band gap", "method": {"name": "HSE06, without phonons or spin–orbit coupling", "program": "dft", "known_error": "In our tests on 44 magnetic insulators of 3d metals, HSE06 missed the measured gap, mostly an edge of absorption, by 0.7 eV on average, and was usually too wide."}, "notes": ["Whether the gap is direct is judged in the zone of the magnetic cell, which is twice as large as the crystal's primitive cell and folds its bands.", "HSE06 can open a false gap in a magnetic chalcogenide, pnictide or intermetallic compound of V, Cr, Fe, Co or Ni that is really a metal, or make a real gap far too wide: in one of our tests three times the measured one.", "The remaining notes are on the crystal's structure and ground state.", "r²SCAN's large moments can open a gap in a chalcogenide or pnictide of Fe, Co or Ni that is really a metal, as FeSe is, though a real gap may also be over twice as wide.", "r²SCAN can choose the wrong magnetic order, or give one to a crystal that really has none."], "values": {"band_gap_eV": 0.82, "gap_type": "direct", "least_direct_gap_eV": 0.82}, "structure": {"cell": {"a": 7.365, "c": 17.657}, "sites": [["Cu", "6c", 0, 0, 0.3803], ["Fe", "3a", 0, 0, 0], ["Zr", "9d", 0.5, 0, 0.5], ["S", "6c", 0, 0, 0.2496], ["S", "18h", 0.1612, 0.8388, 0.0829]], "relaxed_in": "r²SCAN", "starting_structure": "a calculated one from the Materials Project"}, "ground_state": {"method": "r²SCAN", "program": "dft", "energy_above_hull_meV_per_atom": 14, "band_gap_eV": 0.07, "magnetic_order": "antiferromagnetic"}, "run_times": {"this_property": ["HSE06 single point with band energies, 2 runs (28 atoms, 16 k-points, bands at 3 k-points, spin-polarised): 1.7 to 2.0 min each on 16 vCPUs (AMD EPYC).", "HSE06 single point with band energies (28 atoms, 16 k-points, bands at 3 k-points, spin-polarised): 2.5 min on 32 vCPUs (AMD EPYC).", "PBEsol+U single point, 2 runs (28 atoms, 4 k-points, spin-polarised): 12 to 13 s each on 4 vCPUs (AMD EPYC).", "PBEsol+U search for the lowest filling of the orbitals (28 atoms, 4 k-points, spin-polarised, light settings): 3.1 min on 4 vCPUs (AMD EPYC).", "Together these used 2.5 vCPU-hours."]}}